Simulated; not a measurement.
{"formula": "Ca2AuSb", "space_group": "P4/mmm", "property": "optical response and colour of a metal", "method": {"name": "r²SCAN+rVV10", "program": "dft", "known_error": "In our tests on 21 metals, its reflectance near 633 nm missed the measured one by 4 percentage points in the median, but by 19 to 28 in copper, TiN and AuAl₂, and in an earlier test by 38 in VN."}, "notes": ["The spectrum is that of independent particles, without local fields or spin–orbit coupling. The free electrons' damping isn't calculated, but taken as 0.1 eV. The transitions between bands are smeared by 0.1 eV, and their lifetimes, which would smooth peaks and dips, are left out.", "A reflectance is a flat surface's at normal incidence, and the colour is that of its mirror reflection in daylight. They and ε are means over polarisations. The film is free-standing and has that mean ε, and the sunlight is AM1.5G. The sphere is far smaller than the wavelength, and a value for a range is a mean over photon energy.", "r²SCAN+rVV10 puts the filled d bands of Au too high, so any transitions from them begin too low, in a true metal by some tenths of an eV.", "The lowest plasmon is taken as the first energy at which ε₁ rises through zero with an ε₂ under 2, or under 5 if that zero is sharp. The strongest peak of energy loss can lie far higher. Over 8 eV ε₁ often grazes zero, so the plasmon can be many eV wide, and another zero could have counted. Its energy hasn't been tested against measurement."], "values": {"unscreened_plasma_energy_of_free_electrons_eV": 4.09, "least_unscreened_plasma_energy_over_polarisations_eV": 2.25, "polarisation_of_plasmon_and_onset": "along c", "lowest_plasmon_eV": 11.99, "interband_onset_eV": null, "reflectance_percent": {"450 nm": 45, "550 nm": 52, "633 nm": 66, "650 nm": 67}, "permittivity_at_633_nm": {"ε1": -7.6, "ε2": 18}, "interband_ε2": {"0.5 eV": 12, "0.75 eV": 13, "1 eV": 11, "1.25 eV": 14, "1.5 eV": 28, "2 eV": 16, "3 eV": 6.4, "5 eV": 6.6}, "plasmonic_quality_−ε1/ε2_at_633_nm": 0.42, "colour_CIELAB": {"L*": 79, "a*": 6, "b*": 11, "C*": 12}, "sunlight_absorbed_by_an_opaque_piece_percent": 41, "daylight_through_a_10_nm_film_percent": 33, "width_of_hyperbolic_range_eV": 0.9, "absorption_of_a_small_sphere_in_water_um2_per_um3": {"400 to 700 nm": 29, "700 to 1350 nm": 3.2}, "mean_interband_ε2_from_800_to_2500_nm": 15}, "structure": {"cell": {"a": 5.235, "c": 3.747}, "sites": [["Ca", "2e", 0, 0.5, 0.5], ["Au", "1a", 0, 0, 0], ["Sb", "1c", 0.5, 0.5, 0]], "relaxed_in": "r²SCAN+rVV10", "starting_structure": "a calculated one from the Alexandria database"}, "ground_state": {"method": "r²SCAN+rVV10", "program": "dft", "energy_above_hull_meV_per_atom": 117, "magnetic_order": "none"}, "notes_on_the_results": {"notes": ["The free electrons' plasma energy is 4.09 eV (2.3 across c and 6.3 along c). The plasmon is given for light polarised along c, where the crystal conducts best. That polarisation's ε₁ first rises through zero at 2.62 eV, but with an ε₂ of 3.9 that is too damped to count as a plasmon. With such a loss a zero counts only if its width is under a fifth of its energy, and this one's width is 0.70 eV. The lowest zero that is sharp, or has little loss, is the plasmon at 11.99 eV.", "Up to 8 eV, the mean ε₂ of the transitions between bands has local peaks of 30 at 1.6 eV and 7.3 at 3.9 eV. For light polarised along c, the ε₂ of the transitions between bands is already over 1 at 0.3 eV, the lowest energy that is looked at, so no onset is given. A clear window, in which it stays under 1 just above the plasmon, is looked for only where the plasmon lies under 5 eV.", "At 633 nm, depending on the polarisation, it reflects 64% across c and 71% along c, a contrast of 7 points.", "Between 0.5 and 5 eV, a small sphere of it in water absorbs with its most prominent peak at 3.15 eV, where its cross-section for each volume is 45 μm² per μm³ and ε is −1.2 + 6.1i for the polarisation that absorbs most. By 5 eV that cross-section has risen further, to 64. The sphere's plasmon needs ε₁ near −3.5 and a small ε₂.", "From 0.51 eV to 1.41 eV the crystal is hyperbolic: ε₁ is negative for one polarisation and positive for another, and in both larger in size than ε₂. The loss matters least at 1.04 eV, where ε is 25 + 11i across c and −40 + 15i along c. Its lower end is set by the positive ε₁, and just beyond it ε is 9.1 + 9.8i across c. Its upper end is set by the positive ε₁, and just beyond it ε is 32 + 32i across c.", "The remaining notes are on the crystal's structure and ground state.", "The crystal's relaxation began in space group P4mm with 4 atoms in the primitive cell, and ended within 0.03 Å of the higher symmetry of space group P4/mmm.", "Another structure of this formula, one from our own calculations in space group P2_1/m, lies 116 meV per atom below the crystal."]}, "run_times": {"this_property": ["r²SCAN+rVV10 single point with independent-particle optics (4 atoms, 588 k-points, 294-point k-mesh for the optics, 67 bands, k·p interpolation between the k-points): 69 s on 4 vCPUs (Intel Xeon)."]}}